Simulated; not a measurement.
{"material": "amorphous SiO₂/largely crystalline HfO₂ with an oxide layer of 75% Sn and 25% Nd", "family": "dipole layers between amorphous silica and largely crystalline hafnia", "design": {"dopant": "Sn", "codopant": "Nd", "share": 25}, "added_cations_1e14_per_cm2": {"Nd": 1.81, "Sn": 5.44}, "method": "Learned potentials made this structure. NEP89 quenched the two films, and PET-MAD relaxed them, and then, with every mass set to 25 u, melted the middle of the stack at 5000 K, held it at 3200 K for 4.5 ps, cooled it to 1400 K in 9 ps and then to 100 K, and relaxed it. r²SCAN in our DFT code at 500 eV (PAW, Γ point, dipole correction) then relaxed it for up to 12 steps, towards 0.12 eV/Å. Atoms tagged 0 stayed where the potentials put them, and those tagged 2 moved as one body. The undoped stacks' and crystalline oxides' values were calculated beforehand in our DFT code, with the same PAW files. A threshold shift is the vacuum step of a blank, which is the same stack with a layer of HfO₂, less this stack's. The learned potential is poor for open 4f shells, so it melted La in place of Nd, and only the DFT relaxation tells the two apart. There Nd is trivalent, with its 4f electrons held in the core, so their levels are left out of the gap.", "check_against_measurements": "This method missed its check: for six elements, differences between mean shifts were 0.32 V off, where 0.25 was allowed and predicting no change gives 0.44. That supports a large change's direction, and not its size. The other quantities are unchecked. No measured shift was compared for Nd. No measured shift was compared for Sn.", "limits": "There is no silicon channel, gate metal or fixed charge, and the layer was put at the interface by hand. The potentials have no explicit long-range electrostatics. PET-MAD's energies favour large dipoles more than r²SCAN's do, so it probably exaggerates differences between layers. The slab's free faces can set its gap. The melt's height is fixed by an assumed volume for each oxide, which the added thickness mostly repeats.", "note": "This is one small glass. Its step scatters from glass to glass by 0.6 to 1.2 V, depending on the layer, so only the mean of many is a prediction. A state's shares are as our DFT code divides it among the atoms, and another division would give other shares.", "caution": "Some of these results are doubtful; see the notes after them.", "zero_of_the_shifts": "The blank only adds HfO₂ to HfO₂, which should shift nothing, yet its vacuum step lies 0.26 ± 0.05 V from that of the stack with no layer, for an unknown cause. So the zero of these shifts is unsure by about that much, and those from the blank were mostly more negative than the measured ones. This layer's mean shift is negative from the blank and positive from the stack with no layer, so the calculation doesn't show which way it moves a threshold.", "threshold_shift_of_all_cells_V": {"mean": -0.174, "standard_error": 0.07, "cells": 122, "mean_from_the_stack_with_no_layer": 0.072}, "r2SCAN": {"vacuum_step_hafnia_less_silica_eV": -2.151, "slab_gap_eV": 3.235, "highest_filled_state_shares": {"O": 0.96, "Si": 0.02, "Hf": 0.0, "Sn": 0.01, "Nd": 0.0}, "lowest_empty_state_shares": {"O": 0.61, "Si": 0.02, "Hf": 0.05, "Sn": 0.31, "Nd": 0.01}, "threshold_shift_V": 0.322, "largest_force_left_eV_per_angstrom": 0.083, "dopants": {"Nd": {"effective_coordination_number": 4.18, "oxygen_bond_angstrom": 2.337, "share_of_its_oxygens_on_Si": 0.3, "share_of_its_oxygens_on_Hf": 0.5}, "Sn": {"effective_coordination_number": 4.88, "oxygen_bond_angstrom": 2.019, "share_of_its_oxygens_on_Si": 0.36, "share_of_its_oxygens_on_Hf": 0.52}}, "Si_O_Si_bridges": 43, "oxygens_on_one_Si": 10, "O_O_bonds": 0}, "structure_from_the_learned_potentials": {"cell_angstrom": [10.5, 10.5, 29.0], "elements": "O O Si O O Si O O O O Si Si O Si O O Si Si Si O Si O O O Si Si O O O O Si Si O O O O Si O O O O O Si O Si Si O Si O O O O Si O O O O O O O O Si O Si Si Si O O Si O O O O O Hf O O O O O O Hf Hf Hf Hf O Hf Hf O O O O O O O Hf O Hf O O O O O O Hf O Hf Hf O O Hf O Hf O O O O O Hf Hf Hf O O Hf O O O Hf O O O Hf Hf O O Hf O O O O Hf Hf O O O Sn Nd O O O Sn O O O Sn Sn O O O O O Sn O O Sn Nd O", "tags": "10011100110111100111001010010100011010000001010000110001011001111111010121122121211112211111222221211221122211222122111111112222111221221211222211111111111111111111111", "positions_angstrom": [[8.8, 3.371, 9.516], [4.109, 6.675, 7.289], [1.584, 4.051, 7.812], [9.275, 9.698, 12.603], [7.496, 5.818, 11.012], [2.005, 2.94, 10.562], [2.352, 7.379, 5.536], [8.678, 5.124, 7.429], [3.162, 1.944, 9.979], [8.561, 2.743, 12.119], [1.629, 8.667, 6.256], [8.761, 5.767, 12.056], [1.042, 8.454, 13.092], [1.727, 8.678, 9.481], [6.622, 9.95, 12.262], [1.655, 8.47, 7.882], [7.398, 9.168, 8.345], [2.508, 7.748, 13.136], [7.806, 9.641, 13.377], [2.99, 4.353, 14.386], [3.836, 0.393, 6.114], [2.869, 3.189, 7.344], [0.469, 3.65, 13.741], [0.127, 3.354, 7.648], [3.585, 7.192, 11.166], [7.943, 5.652, 6.065], [7.91, 9.407, 5.245], [2.755, 7.48, 9.828], [6.96, 10.434, 7.425], [2.364, 10.135, 9.634], [5.672, 6.67, 7.709], [6.789, 10.482, 5.804], [5.194, 10.15, 5.564], [0.426, 8.681, 10.498], [3.583, 8.538, 12.142], [5.534, 3.272, 6.47], [10.301, 8.548, 12.022], [0.074, 8.82, 5.768], [6.182, 8.06, 8.404], [6.534, 6.389, 6.377], [7.602, 4.289, 5.193], [2.514, 9.981, 5.862], [3.943, 3.288, 6.114], [4.91, 10.282, 10.079], [9.007, 8.393, 5.971], [6.418, 10.428, 10.705], [3.984, 0.674, 7.719], [2.973, 6.073, 6.283], [8.116, 2.613, 7.096], [3.692, 1.853, 5.36], [0.449, 2.402, 10.769], [1.845, 4.14, 9.451], [9.042, 3.619, 7.944], [3.614, 4.779, 5.46], [7.008, 1.477, 5.16], [5.028, 6.616, 10.833], [8.846, 6.849, 5.418], [2.6, 6.374, 12.212], [9.889, 4.805, 11.393], [8.65, 8.45, 7.569], [5.913, 5.393, 8.677], [3.659, 0.538, 9.328], [6.732, 1.473, 10.507], [9.58, 3.269, 10.953], [2.043, 3.291, 13.643], [6.051, 5.452, 10.344], [9.419, 7.218, 12.1], [5.598, 4.059, 10.978], [7.038, 2.917, 5.93], [7.563, 9.599, 9.871], [1.665, 5.462, 7.034], [2.482, 3.269, 12.079], [0.494, 6.061, 23.834], [4.579, 2.846, 16.382], [2.598, 4.345, 19.704], [8.134, 7.802, 21.825], [5.414, 0.807, 22.02], [9.304, 2.564, 20.181], [8.178, 2.55, 23.78], [4.049, 2.611, 20.07], [0.488, 2.561, 23.839], [5.349, 9.542, 18.291], [2.606, 7.855, 19.737], [0.472, 5.992, 17.674], [5.395, 6.078, 18.559], [0.487, 9.564, 23.84], [6.886, 4.302, 23.407], [8.074, 7.717, 19.665], [9.487, 7.736, 18.116], [4.043, 9.55, 20.123], [3.997, 6.094, 20.181], [6.77, 6.104, 20.025], [8.134, 4.3, 21.822], [8.178, 9.547, 23.786], [5.413, 4.307, 22.017], [1.636, 7.812, 23.411], [0.164, 0.809, 22.023], [2.73, 0.811, 19.674], [2.884, 7.818, 21.824], [9.744, 5.665, 16.015], [2.319, 6.13, 16.666], [8.134, 0.799, 21.827], [5.413, 7.81, 22.019], [4.222, 0.788, 18.256], [5.304, 2.66, 18.336], [0.161, 7.812, 22.024], [4.298, 2.558, 22.306], [6.884, 7.802, 23.41], [6.688, 0.883, 17.438], [3.142, 7.478, 14.555], [1.634, 0.812, 23.414], [8.183, 6.046, 23.78], [9.549, 2.556, 22.308], [6.782, 2.457, 19.77], [5.737, 2.555, 23.834], [2.93, 9.563, 23.784], [2.26, 1.824, 14.424], [1.525, 2.537, 19.936], [8.004, 4.384, 19.707], [0.013, 9.553, 18.353], [0.072, 2.656, 18.496], [7.916, 2.932, 15.483], [10.344, 2.369, 16.25], [7.905, 0.828, 19.754], [2.885, 4.31, 21.821], [2.935, 6.062, 23.775], [2.932, 2.565, 23.783], [9.551, 6.056, 22.308], [9.232, 0.91, 18.223], [4.035, 7.814, 18.258], [1.486, 6.137, 19.566], [9.547, 9.559, 22.312], [6.883, 0.802, 23.411], [9.33, 9.53, 20.088], [5.741, 6.056, 23.831], [4.302, 6.059, 22.302], [9.226, 6.079, 20.235], [0.163, 4.307, 22.023], [1.469, 8.17, 17.74], [1.484, 9.607, 19.838], [1.639, 4.309, 23.409], [4.297, 9.559, 22.31], [5.736, 9.555, 23.838], [2.884, 0.816, 21.828], [4.971, 9.183, 16.326], [6.573, 2.706, 11.988], [7.435, 6.819, 15.734], [4.023, 4.434, 18.256], [5.216, 5.998, 16.366], [8.344, 5.27, 13.589], [8.417, 1.104, 16.207], [6.83, 9.622, 19.677], [6.564, 4.381, 18.191], [5.451, 2.123, 13.415], [9.452, 4.021, 14.883], [3.704, 4.691, 16.151], [9.46, 4.37, 18.308], [2.615, 10.026, 15.7], [7.578, 0.288, 14.547], [7.555, 8.236, 14.137], [10.031, 10.175, 16.186], [3.113, 8.15, 16.37], [6.701, 7.668, 18.011], [1.426, 4.114, 17.948], [1.181, 0.847, 15.84], [4.796, 0.881, 15.073], [1.354, 0.864, 17.959]]}, "structure_after_r2SCAN": {"cell_angstrom": [10.5, 10.5, 29.0], "elements": "O O Si O O Si O O O O Si Si O Si O O Si Si Si O Si O O O Si Si O O O O Si Si O O O O Si O O O O O Si O Si Si O Si O O O O Si O O O O O O O O Si O Si Si Si O O Si O O O O O Hf O O O O O O Hf Hf Hf Hf O Hf Hf O O O O O O O Hf O Hf O O O O O O Hf O Hf Hf O O Hf O Hf O O O O O Hf Hf Hf O O Hf O O O Hf O O O Hf Hf O O Hf O O O O Hf Hf O O O Sn Nd O O O Sn O O O Sn Sn O O O O O Sn O O Sn Nd O", "tags": "10011100110111100111001010010100011010000001010000110001011001111111010121122121211112211111222221211221122211222122111111112222111221221211222211111111111111111111111", "positions_angstrom": [[8.856, 3.416, 9.534], [4.109, 6.675, 7.289], [1.584, 4.051, 7.812], [9.401, 9.943, 12.459], [7.564, 6.022, 10.901], [2.113, 3.047, 10.509], [2.352, 7.379, 5.536], [8.678, 5.124, 7.429], [3.203, 1.993, 9.939], [8.757, 2.937, 12.178], [1.629, 8.667, 6.256], [8.842, 5.975, 11.911], [1.121, 8.671, 13.028], [1.807, 8.704, 9.447], [6.72, 10.055, 12.236], [1.655, 8.47, 7.882], [7.398, 9.168, 8.345], [2.591, 7.982, 12.986], [7.969, 9.895, 13.29], [3.263, 4.746, 14.146], [3.836, 0.393, 6.114], [2.869, 3.189, 7.344], [0.72, 4.031, 13.556], [0.127, 3.354, 7.648], [3.61, 7.229, 11.074], [7.943, 5.652, 6.065], [7.91, 9.407, 5.245], [2.779, 7.438, 9.732], [6.96, 10.434, 7.425], [2.5, 10.124, 9.647], [5.672, 6.67, 7.709], [6.789, 10.482, 5.804], [5.194, 10.15, 5.564], [0.5, 8.785, 10.432], [3.62, 8.672, 11.894], [5.534, 3.272, 6.47], [10.386, 8.738, 11.941], [0.074, 8.82, 5.768], [6.182, 8.06, 8.404], [6.534, 6.389, 6.377], [7.602, 4.289, 5.193], [2.514, 9.981, 5.862], [3.943, 3.288, 6.114], [5.044, 10.465, 10.07], [9.007, 8.393, 5.971], [6.551, 10.521, 10.678], [3.984, 0.674, 7.719], [2.973, 6.073, 6.283], [8.116, 2.613, 7.096], [3.692, 1.853, 5.36], [0.567, 2.542, 10.812], [1.889, 4.23, 9.415], [9.042, 3.619, 7.944], [3.614, 4.779, 5.46], [7.008, 1.477, 5.16], [5.046, 6.608, 10.841], [8.846, 6.849, 5.418], [2.595, 6.539, 12.178], [9.961, 4.999, 11.256], [8.65, 8.45, 7.569], [5.913, 5.393, 8.677], [3.734, 0.588, 9.324], [7.04, 1.524, 10.484], [9.706, 3.424, 10.929], [2.288, 3.668, 13.476], [6.123, 5.516, 10.316], [9.484, 7.424, 12.029], [5.798, 4.109, 10.976], [7.038, 2.917, 5.93], [7.617, 9.59, 9.862], [1.665, 5.462, 7.034], [2.705, 3.515, 11.933], [0.736, 6.498, 23.52], [4.851, 3.283, 16.127], [2.816, 4.769, 19.407], [8.377, 8.24, 21.511], [5.656, 1.244, 21.706], [9.539, 2.978, 19.87], [8.421, 2.988, 23.466], [4.284, 3.034, 19.773], [0.731, 2.999, 23.525], [5.591, 9.972, 18.025], [2.833, 8.272, 19.443], [0.71, 6.417, 17.379], [5.627, 6.506, 18.287], [0.729, 10.001, 23.526], [7.129, 4.739, 23.093], [8.309, 8.135, 19.358], [9.725, 8.134, 17.813], [4.287, 9.985, 19.809], [4.229, 6.52, 19.886], [7.008, 6.531, 19.74], [8.377, 4.737, 21.508], [8.421, 9.985, 23.471], [5.656, 4.744, 21.703], [1.879, 8.25, 23.097], [0.406, 1.246, 21.709], [2.952, 1.236, 19.362], [3.126, 8.256, 21.51], [9.998, 6.01, 15.739], [2.564, 6.528, 16.419], [8.376, 1.236, 21.513], [5.656, 8.247, 21.705], [4.426, 1.217, 17.93], [5.538, 3.082, 18.068], [0.404, 8.249, 21.71], [4.541, 2.995, 21.992], [7.127, 8.24, 23.096], [6.898, 1.232, 17.232], [3.387, 7.825, 14.341], [1.877, 1.249, 23.1], [8.426, 6.484, 23.466], [9.792, 2.994, 21.994], [7.017, 2.872, 19.483], [5.98, 2.992, 23.52], [3.172, 10.001, 23.47], [2.525, 2.241, 14.319], [1.757, 2.952, 19.632], [8.243, 4.801, 19.406], [0.239, 9.95, 18.053], [0.301, 3.073, 18.189], [8.122, 3.291, 15.348], [10.576, 2.759, 15.981], [8.127, 1.237, 19.455], [3.127, 4.747, 21.507], [3.177, 6.499, 23.461], [3.174, 3.002, 23.469], [9.794, 6.493, 21.994], [9.446, 1.32, 17.924], [4.27, 8.222, 17.984], [1.721, 6.557, 19.276], [9.79, 9.996, 21.997], [7.126, 1.239, 23.097], [9.573, 9.958, 19.778], [5.983, 6.493, 23.517], [4.544, 6.496, 21.988], [9.473, 6.504, 19.92], [0.406, 4.744, 21.709], [1.702, 8.572, 17.455], [1.724, 10.028, 19.536], [1.882, 4.747, 23.095], [4.54, 9.996, 21.996], [5.979, 9.992, 23.524], [3.127, 1.253, 21.514], [5.136, 9.622, 16.081], [6.792, 2.766, 11.942], [7.714, 6.985, 15.557], [4.254, 4.854, 17.981], [5.46, 6.402, 16.105], [8.456, 5.502, 13.463], [8.587, 1.448, 15.97], [7.068, 10.018, 19.418], [6.802, 4.809, 17.912], [5.54, 2.241, 13.246], [9.669, 4.318, 14.67], [3.959, 5.112, 15.893], [9.688, 4.783, 18.012], [2.758, 10.368, 15.388], [7.788, 0.652, 14.336], [7.82, 8.553, 14.148], [10.224, 10.545, 15.924], [3.346, 8.548, 16.115], [6.945, 8.074, 17.714], [1.651, 4.531, 17.656], [1.352, 1.206, 15.574], [4.805, 1.247, 14.992], [1.582, 1.273, 17.657]]}, "notes_on_the_results": {"known_limit": "Where our DFT code holds a lanthanide's 4f shell in the core, it uses pslibrary's PAW files with an added f projector. That projector was set by agreement with VASP, so a repeat in VASP isn't wholly independent. "}, "run_times": ["melt and quench of 2 cells with the learned potential PET-MAD, 64 runs (167 atoms): 2,183 to 5,127 s each on 4 vCPUs (AMD EPYC, Intel Xeon).", "r²SCAN relaxation in our DFT code, 128 runs (167 atoms): 126 to 1,354 s each on 16 vCPUs (AMD EPYC, Intel Xeon).", "HSE06 single point in our DFT code, 3 runs (167 atoms): 932 to 1,155 s each on 16 vCPUs (Intel Xeon)."]}